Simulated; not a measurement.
{"formula": "BiMg2IrO8", "space_group": "Cmmm", "property": "electric field gradients and quadrupole couplings", "method": {"name": "r²SCAN", "program": "dft", "known_error": "These runs use's own PAW data, which differ from the ground state's."}, "notes": ["Spin–orbit coupling is left out, which can move the gradients at and beside Bi and Ir. In our tests it moved some heavy elements' by next to nothing, and Bi's in Bi₂Se₃ by over half."], "caution": "Some of these results are doubtful; see the notes after them.", "values": {"sites": {"Bi": {"Vzz_1e21_V_per_m2": -54.2, "asymmetry": 0.98, "isotope": "209Bi", "quadrupole_coupling_size_MHz": 553, "highest_NQR_line_MHz": 84.6}, "Mg": {"Vzz_1e21_V_per_m2": 0.61, "asymmetry": 0.24, "isotope": "25Mg", "quadrupole_coupling_size_MHz": 2.93, "highest_NQR_line_MHz": 0.869}, "Ir": {"Vzz_1e21_V_per_m2": 19.1, "asymmetry": 0.17, "isotope": "191Ir", "quadrupole_coupling_size_MHz": 378, "highest_NQR_line_MHz": 190}, "O1": {"Vzz_1e21_V_per_m2": 12.8, "asymmetry": 0.21, "isotope": "17O", "quadrupole_coupling_size_MHz": 7.94, "highest_NQR_line_MHz": 2.36}, "O2": {"Vzz_1e21_V_per_m2": -3.23, "asymmetry": 0.09, "isotope": "17O", "quadrupole_coupling_size_MHz": 2.0, "highest_NQR_line_MHz": 0.6}, "O3": {"Vzz_1e21_V_per_m2": 7.1, "asymmetry": 0.6, "isotope": "17O", "quadrupole_coupling_size_MHz": 4.39, "highest_NQR_line_MHz": 1.24}}}, "structure": {"cell": {"a": 6.496, "b": 6.665, "c": 6.417}, "sites": [["Bi", "2a", 0, 0, 0], ["Mg", "4l", 0, 0.5, 0.2494], ["Ir", "2d", 0, 0, 0.5], ["O", "4g", 0.3101, 0, 0], ["O", "4h", 0.2791, 0, 0.5], ["O", "8n", 0, 0.1932, 0.2766]], "relaxed_in": "r²SCAN", "starting_structure": "a calculated one from the Alexandria database"}, "ground_state": {"method": "r²SCAN", "program": "dft", "energy_above_hull_meV_per_atom": 62, "magnetic_order": "none"}, "notes_on_the_results": {"notes": ["The gradients are for atoms at rest. Vzz is the tensor's principal value of largest size. A coupling is the size of eQVzz/h, for the isotope's tabulated quadrupole moment Q (Stone, IAEA, INDC(NDS)-0833, 2021, and for Bi arXiv:2503.19488). A site's number counts its element's sites in the structure's order.", "By Löwdin's projections in the DFT code, Bi's p orbital along the axis of Vzz holds 0.56 electrons, and the two across it 0.55 each on average. These counts move charge from anions to cations, so they compare only between sites with like neighbours, and to about 0.03 electron. In our tests an imbalance of under 0.2 electron followed the gradient poorly.", "The gradient at Ir is less sure than the known error says.", "At Mg, Ir, O1, O2 and O3, a coarser mesh of k-points may change the gradient by up to a quarter, or by 0.04 × 10²¹ V/m² where it is small.", "Where the asymmetry is near 1, Vzz's sign and axis say little.", "The remaining notes are on the crystal's structure and ground state.", "The ground state's bands, in r²SCAN, touch or overlap only slightly, and that functional can close a real gap."]}, "run_times": {"this_property": ["r²SCAN single point with electric field gradients (12 atoms, 1,372 k-points): 86 s on 4 vCPUs (Intel Xeon).", "r²SCAN single point with electric field gradients on a coarser k-mesh as a check (12 atoms, 640 k-points): 60 s on 4 vCPUs (Intel Xeon).", "r²SCAN single point (12 atoms, 640 k-points): 23 s on 4 vCPUs (AMD EPYC).", "Together these used 11 vCPU-minutes."]}}